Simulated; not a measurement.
{"material": "amorphous Ge₇Se₇₃Te₂₀", "family": "selector and phase-change alloys", "design": {"base": "Se", "second": "Ge", "second_percent": 7, "third": "Te", "third_percent": 20, "fourth": null, "fourth_percent": 0}, "nominal_atomic_percent": {"Ge": 7.0, "Se": 73.0, "Te": 20.0}, "method": "One cell of this glass, which learned potentials quenched from the melt and DFT then relaxed. One cell's values scatter about the glass's. The melts were cooled under a load, which was chosen to bring six trial glasses near their measured densities. So fast a quench leaves more disorder than a real glass has, and the composition may really crystallise or unmix. VASP then calculated the cells in r²SCAN+rVV10 at one k-point, without spin. A cell counts as relaxed if no force is over 0.15 eV/Å. A learned potential proposes how the ions follow a strain or a field, and directions in which it slides are pinned. That can leave one cell's modulus a fifth too high. The moduli are Voigt's averages, an upper bound. Neighbours are counted within 0.4 Å of the sum of their covalent radii but not across four-membered rings, and their means are over the atoms. The mean bond length averages each kind of bond's median. The formation energy is from the elements' crystals and molecules, whose runs had their own cutoff and k-meshes, with no correction. The electrons' responses are plain r²SCAN's. The spectrum is of independent electrons on a finer mesh, with the empty bands raised by HSE06's shift. Tauc's line is fitted where α is 100,000 to 400,000 per cm. The index is at 1550 nm, from that spectrum alone. The index leaves out the defects' absorption, below the Tauc gap or under 0.25 eV in r²SCAN. A nearly gapless cell's index can be a fifth from the others'.", "check_against_measurements": {"summary": "Against measurements on chalcogenide films and glasses, this method's mean error, and its root-mean-square error in a change, were: density 3% low and 4% (32 cases, and 1 with no value); Young's modulus 14% low and 20% (32 cases); index 7% high and 11% (18 cases); dielectric constant κ 4% high and 24% (8 cases, and 2 with no value); Tauc gap 22% low and 29% (27 cases). Over amorphous materials of all sorts, they were 1% high and 2% for 50 bond lengths, and 1% high and 13% for 53 coordination numbers. Between like materials the Tauc gap did no better than predicting no change. There were too few cases to judge dielectric constant κ. No formation energy or thermal conductivity was compared.", "properties": {"density": {"bar": "met", "least_change_taken_as_resolved": "10%"}, "Young's modulus": {"bar": "missed, with an error in a change of 20%, against a bar of 13% and 44% for predicting no change", "least_change_taken_as_resolved": "22%"}, "refractive index": {"bar": "missed, with an error in a change of 11%, against a bar of 3.5% and 22% for predicting no change", "least_change_taken_as_resolved": "13%"}, "mean bond length": {"bar": "missed, with an error in a change of 2.7% among films, against a bar of 2% and 22% for predicting no change", "least_change_taken_as_resolved": "4%"}, "mean coordination number": {"bar": "missed, with an error in a change of 13% (15% among films), against a bar of 10% and 69% for predicting no change", "least_change_taken_as_resolved": "17%"}}, "failed": {"Tauc gap, between like materials": "an error in a change of 29%, against a bar of 9% and 24% for predicting no change"}}, "atoms_in_the_cell": {"Ge": 7, "Se": 73, "Te": 20}, "density_g_per_cm3": 4.555, "youngs_modulus_gpa": 11.986, "mean_coordination": 2.2, "mean_bond_length_angstrom": 2.476, "formation_energy_ev_per_atom": 0.04, "bulk_modulus_gpa": 11.227, "shear_modulus_gpa": 4.533, "failures": [], "structure_from_the_learned_potential": {"cubic_cell_side_angstrom": 14.699, "positions_angstrom": {"Ge": [[12.979, 10.7, 8.732], [12.444, 4.541, 9.98], [1.154, 4.691, 9.981], [8.033, 5.481, 4.061], [4.584, 11.737, 1.996], [4.374, 5.152, 2.929], [3.748, 4.315, 8.896]], "Se": [[6.096, 13.57, 10.143], [2.849, 9.838, 4.899], [13.908, 7.571, 7.349], [14.118, 5.898, 10.947], [14.268, 12.388, 13.626], [12.887, 9.505, 10.818], [6.859, 0.279, 3.045], [7.598, 6.988, 5.874], [1.023, 2.276, 10.052], [14.566, 5.905, 3.951], [8.548, 8.869, 4.8], [8.633, 8.295, 0.124], [3.291, 1.967, 9.362], [11.793, 10.192, 4.582], [6.68, 8.012, 10.842], [9.831, 0.555, 6.219], [13.132, 7.289, 5.132], [6.68, 5.664, 11.21], [4.787, 9.03, 14.086], [13.896, 12.743, 2.453], [8.676, 1.234, 12.246], [14.08, 1.136, 6.718], [6.551, 5.87, 2.197], [8.993, 2.082, 10.081], [8.634, 13.098, 0.008], [0.274, 2.394, 14.11], [13.122, 3.447, 0.221], [13.545, 0.811, 4.454], [1.821, 5.073, 7.705], [4.199, 2.722, 2.918], [5.02, 12.642, 14.585], [7.782, 11.986, 7.041], [10.056, 9.122, 9.709], [1.117, 1.158, 1.371], [0.079, 9.777, 7.439], [10.38, 5.475, 10.589], [4.709, 9.393, 6.267], [11.354, 1.824, 0.118], [9.904, 12.836, 10.37], [13.434, 12.941, 9.285], [1.529, 12.46, 12.373], [4.435, 0.467, 12.768], [13.092, 8.592, 14.626], [2.695, 12.113, 9.411], [10.431, 4.208, 7.077], [10.134, 6.172, 3.228], [10.53, 11.775, 14.453], [5.905, 2.003, 1.482], [2.594, 12.235, 5.051], [2.598, 5.974, 1.47], [10.466, 4.202, 1.981], [11.363, 13.619, 5.672], [6.365, 11.597, 3.55], [10.857, 10.122, 7.747], [2.85, 13.082, 2.827], [11.807, 6.656, 14.014], [3.748, 8.236, 8.142], [3.848, 5.81, 5.088], [1.441, 7.43, 2.882], [12.636, 2.433, 11.082], [9.971, 7.657, 12.981], [9.43, 2.834, 13.775], [12.72, 4.488, 7.601], [2.732, 0.488, 6.031], [3.957, 9.391, 1.579], [0.029, 11.118, 0.852], [7.987, 3.237, 4.835], [5.889, 4.746, 8.104], [6.207, 1.283, 7.442], [6.931, 5.134, 13.462], [4.095, 2.666, 12.059], [2.356, 14.487, 13.619], [3.2, 5.429, 10.953]], "Te": [[6.523, 9.041, 3.106], [0.75, 8.378, 13.639], [10.282, 9.84, 1.406], [10.234, 12.099, 3.867], [6.747, 10.804, 14.231], [0.638, 2.449, 3.444], [4.688, 4.08, 14.25], [11.283, 1.209, 9.301], [9.173, 0.236, 2.135], [5.016, 14.189, 6.164], [5.002, 12.072, 8.409], [8.237, 13.892, 8.509], [8.514, 10.825, 10.903], [10.388, 2.442, 4.0], [0.731, 13.806, 7.765], [5.083, 3.596, 5.924], [9.515, 6.277, 8.28], [4.451, 9.285, 10.347], [0.745, 9.673, 11.164], [14.146, 11.367, 4.518]]}}, "structure_relaxed_by_dft": {"cubic_cell_side_angstrom": 14.763, "positions_angstrom": {"Ge": [[13.033, 10.45, 8.687], [12.411, 4.209, 10.008], [1.103, 4.515, 9.966], [8.052, 5.578, 4.225], [4.769, 11.884, 1.811], [4.487, 5.307, 3.003], [3.769, 4.206, 9.031]], "Se": [[5.551, 13.474, 10.291], [2.914, 9.936, 4.767], [13.905, 7.31, 7.33], [14.065, 5.686, 10.854], [14.496, 13.683, 13.85], [12.881, 9.598, 10.918], [6.799, 0.244, 2.911], [7.584, 7.072, 6.038], [1.081, 2.102, 10.171], [0.207, 5.755, 4.077], [8.612, 8.946, 4.982], [9.386, 8.632, 0.189], [3.396, 1.865, 9.557], [11.93, 9.976, 4.565], [6.371, 8.374, 10.921], [9.488, 14.671, 6.549], [13.266, 6.971, 5.08], [6.587, 5.999, 11.193], [4.968, 9.044, 14.094], [13.836, 12.697, 2.337], [8.809, 0.925, 12.148], [14.158, 1.101, 7.108], [6.641, 6.047, 2.303], [8.947, 1.822, 9.979], [8.687, 13.198, 14.596], [0.278, 2.296, 14.401], [13.132, 3.51, 14.475], [13.275, 0.518, 4.993], [1.876, 4.874, 7.725], [4.28, 2.88, 3.065], [5.309, 12.65, 14.415], [7.215, 11.716, 7.39], [10.066, 8.821, 9.673], [1.085, 2.157, 1.979], [0.065, 9.496, 7.438], [10.32, 5.076, 10.63], [4.759, 9.344, 6.102], [11.298, 1.907, 0.084], [9.951, 12.684, 10.281], [13.354, 12.799, 8.886], [1.862, 13.915, 12.994], [4.968, 0.798, 13.164], [14.02, 7.676, 0.006], [2.211, 13.28, 9.35], [10.419, 4.024, 6.984], [10.155, 6.269, 3.376], [10.858, 12.338, 14.432], [5.814, 2.019, 1.524], [2.641, 12.318, 4.763], [2.781, 6.168, 1.528], [10.395, 4.366, 2.0], [11.182, 13.13, 6.247], [6.517, 11.817, 3.416], [10.848, 9.907, 7.775], [2.99, 13.262, 2.573], [12.197, 6.584, 13.729], [3.74, 8.185, 7.948], [3.88, 5.838, 5.193], [1.627, 7.466, 3.103], [12.624, 2.063, 11.029], [10.672, 8.236, 13.043], [9.425, 2.649, 13.651], [12.697, 4.213, 7.623], [2.609, 0.645, 6.089], [4.109, 9.54, 1.503], [14.323, 11.604, 0.168], [8.011, 3.253, 4.787], [5.923, 4.685, 8.265], [6.19, 1.162, 7.445], [6.993, 5.451, 13.415], [4.25, 2.874, 12.291], [3.198, 0.343, 14.647], [3.076, 5.38, 11.009]], "Te": [[6.679, 9.209, 3.196], [1.108, 8.034, 13.042], [10.885, 10.403, 1.342], [10.334, 11.886, 4.062], [6.962, 10.712, 14.255], [13.882, 2.57, 3.489], [4.781, 4.486, 14.285], [11.263, 0.999, 9.127], [9.127, 0.101, 2.01], [4.836, 14.304, 6.099], [4.676, 12.228, 8.363], [7.999, 13.757, 8.671], [8.746, 10.658, 11.077], [10.372, 2.537, 3.804], [0.69, 13.532, 7.386], [5.173, 3.655, 5.995], [9.569, 6.019, 8.341], [4.018, 9.164, 10.277], [0.371, 10.409, 11.887], [14.297, 11.148, 4.223]]}}, "run_times": ["melt and quench on a learned NEP in LAMMPS, and an anneal on PET-MAD-S 1.6, 6 runs (100 atoms): 658 to 1,035 s each on 4 vCPUs (AMD EPYC, Intel Xeon).", "r²SCAN+rVV10 relaxation in VASP, 6 runs (100 atoms): 795 to 3,499 s each on 16 vCPUs (AMD EPYC, Intel Xeon).", "r²SCAN response to a field in VASP, 3 runs (100 atoms): 2,787 to 3,621 s each on 16 vCPUs (AMD EPYC).", "r²SCAN+rVV10 force constants in VASP, 3 runs (100 atoms): 601 to 793 s each on 16 vCPUs (AMD EPYC, Intel Xeon).", "r²SCAN+rVV10 elastic constants in VASP, 6 runs (100 atoms): 864 to 1,764 s each on 16 vCPUs (AMD EPYC, Intel Xeon).", "HSE06 levels in VASP, 4 runs (100 atoms): 192 to 357 s each on 16 vCPUs (AMD EPYC, Intel Xeon).", "r²SCAN optical spectrum in VASP, 4 runs (100 atoms): 560 to 910 s each on 16 vCPUs (AMD EPYC, Intel Xeon).", "r²SCAN response to a field in VASP, with no result: 166 s on 16 vCPUs (AMD EPYC)."]}